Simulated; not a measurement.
{"formula": "Hf4FeCu", "space_group": "P4/mmm", "property": "magnetic moments under pressure", "method": {"name": "r²SCAN, from cells of slightly less and more volume with the shape and atoms relaxed, at 0 K", "program": "dft", "known_error": "In our tests of r²SCAN on three strongly magnetic metals, the net moment's fall with pressure was within 12% of the measured one in two of them, but three times too small in YFe₂, and in 29 crystals whose d ln m/d ln V was 1 or more, another meta-GGA found no magnetic order in half, and typically differed by a factor of two in the rest."}, "notes": ["The values leave out spin–orbit coupling.", "The remaining notes are on the crystal's structure and ground state.", "r²SCAN puts the magnetic metals Cr, Fe and Co too low in energy beside many of their compounds, so one that has been made can seem unstable, most of all where that element is among its competing phases.", "r²SCAN can give a metal moments that are too large, or that the real one lacks, and can choose the wrong order."], "caution": "The crystal's structure or ground state is in some doubt; see the notes after the results.", "structure": {"cell": {"a": 3.179, "c": 10.767}, "sites": [["Hf", "2g", 0, 0, 0.3401], ["Hf", "2h", 0.5, 0.5, 0.144], ["Fe", "1a", 0, 0, 0], ["Cu", "1d", 0.5, 0.5, 0.5]], "relaxed_in": "r²SCAN", "starting_structure": "a calculated one from the Alexandria database"}, "values": {"log_moment_slope_with_log_volume": 2.99, "hydrostatic_bulk_modulus_GPa": 126}, "ground_state": {"method": "r²SCAN", "program": "dft", "energy_above_hull_meV_per_atom": 70, "magnetic_order": "antiferromagnetic", "kind_of_order_is_decided_in_this_method": false}, "notes_on_the_results": {"notes": ["With 2% less and more volume (steps of 0.02 in ln V), and the shape and atoms relaxed, in the same magnetic order, the pressure changes by +2.63 and −2.40 GPa, which is a bulk modulus of 126 GPa. Each 1% of volume changes a by 0.32% and c by 0.37%.", "The integral of the spin density's size, which is 0.36 μB per atom, changes by −5.48% when squeezed and by +6.47% when stretched, so d ln m/d ln V is 2.99.", "The remaining notes are on the crystal's structure and ground state.", "The magnetic order is undecided, since the lowest states are too close to rank with confidence."]}, "run_times": {"this_property": ["r²SCAN relaxation in a fixed cell, 5 runs (12 atoms, 484 k-points, spin-polarised): from 57 s (2 steps) to 2.4 min (3 steps) on 16 vCPUs, summing to 7.3 min."]}}